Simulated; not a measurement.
{"material": "amorphous Hf₆₅La₁₉Ti₁₆ oxide", "nominal_atomic_percent": {"Hf": 22.38, "La": 6.54, "O": 65.58, "Ti": 5.51}, "how_its_cells_were_made": "The learned potential PET-MAD-S 1.6 cooled 6 melts of about 99 atoms (starting temperature 4300 to 4500 K) at 95 to 98 K/ps, with its pressure corrected to DFT's, to 45% of their starting temperature, and then to 300 K in a few ps. VASP, in r²SCAN+rVV10 without spin, then relaxed each glass's atoms and volume at 0 K. Springs kept the hot anions from pairing. So fast a quench leaves more disorder than a real glass has, and the composition may really crystallise or unmix.", "cell": "Number 1 of 5. One cell's values scatter about the glass's.", "atoms_in_the_cell": {"Hf": 22, "La": 6, "O": 65, "Ti": 6}, "structure": {"method": "A learned potential's quench, last relaxed in r²SCAN+rVV10 by our DFT code.", "cubic_cell_side_angstrom": 10.987, "positions_angstrom": {"Hf": [[10.2, 9.87, 3.29], [6.79, 8.62, 8.91], [5.1, 6.48, 2.44], [3.09, 5.92, 8.76], [5.46, 0.79, 7.83], [0.26, 0.37, 6.6], [7.9, 10.31, 6.21], [9.12, 1.56, 0.96], [5.28, 0.02, 0.65], [1.76, 7.82, 2.58], [6.57, 2.11, 4.51], [0.51, 4.4, 0.3], [7.6, 4.36, 2.37], [9.57, 10.59, 9.5], [2.13, 4.53, 3.42], [9.15, 5.6, 9.21], [3.23, 8.97, 7.36], [4.39, 3.87, 6.21], [3.59, 8.5, 10.87], [10.49, 2.69, 3.64], [0.58, 7.56, 9.98], [5.92, 5.32, 10.0]], "La": [[0.46, 3.85, 6.97], [10.72, 7.94, 6.58], [2.81, 1.96, 9.27], [1.65, 0.75, 1.54], [7.0, 6.69, 5.74], [8.25, 7.66, 1.09]], "O": [[10.59, 0.28, 0.14], [7.57, 4.17, 9.35], [6.89, 2.2, 8.27], [10.89, 9.15, 8.99], [2.31, 6.86, 7.08], [6.37, 5.48, 3.64], [10.49, 7.93, 2.58], [9.32, 6.83, 4.94], [1.75, 2.92, 0.1], [8.44, 9.65, 2.29], [1.25, 9.8, 2.99], [6.87, 8.99, 5.06], [0.95, 1.63, 7.92], [3.74, 10.75, 8.03], [8.32, 9.3, 10.25], [4.25, 2.37, 7.5], [8.37, 5.42, 7.3], [9.91, 9.91, 5.24], [2.38, 4.14, 8.2], [1.51, 8.28, 0.6], [2.56, 4.51, 5.4], [3.73, 8.01, 1.81], [0.04, 4.54, 4.32], [6.6, 3.67, 5.94], [5.57, 9.18, 10.69], [4.71, 5.92, 5.81], [10.33, 3.14, 1.55], [5.48, 10.63, 2.64], [6.11, 2.86, 2.6], [1.41, 9.74, 6.66], [6.39, 8.0, 2.63], [1.04, 5.69, 2.1], [5.38, 1.12, 9.9], [1.05, 7.1, 4.52], [7.39, 6.78, 9.74], [2.52, 8.1, 9.15], [3.8, 4.55, 2.12], [1.54, 2.7, 3.0], [5.08, 8.15, 7.98], [7.95, 3.29, 0.68], [6.97, 10.45, 8.12], [8.43, 3.04, 3.73], [9.49, 0.02, 7.48], [7.11, 0.95, 0.77], [1.67, 5.78, 10.23], [3.27, 10.48, 0.12], [4.33, 6.53, 10.4], [8.14, 8.38, 7.28], [3.25, 6.44, 3.53], [7.76, 0.3, 4.22], [10.38, 4.1, 9.67], [10.24, 0.82, 2.69], [6.31, 0.74, 6.03], [10.77, 6.42, 8.27], [8.73, 1.48, 9.94], [4.91, 5.03, 8.29], [6.41, 5.66, 1.08], [4.63, 2.64, 4.71], [9.08, 5.69, 2.42], [3.96, 1.55, 1.36], [9.29, 2.88, 6.84], [10.01, 6.58, 10.82], [5.33, 3.5, 10.77], [3.67, 8.45, 5.46], [0.25, 1.77, 5.24]], "Ti": [[6.86, 9.77, 3.35], [10.38, 6.28, 3.64], [7.81, 3.59, 7.37], [7.01, 2.3, 10.15], [3.14, 6.74, 5.39], [4.72, 3.14, 1.49]]}}, "density": {"method": "The volume that VASP's r²SCAN+rVV10 gave after the learned potential's quench.", "known_error": "It was 4% from the measured density (root mean square) in 45 oxide glasses and dense films.", "g_per_cm3": 7.62}, "thermal_conductivity": {"method": "Calculated by the harmonic theory of Allen and Feldman, in r²SCAN+rVV10 without spin, by our plane-wave PAW DFT code. That relaxed the cell's atoms again at its volume, to 0.003 eV/Å, and found its force constants by perturbation theory, at 500 eV and Γ. They were interpolated to 4×4×4 wavevectors, with the long-ranged forces of the Born charges. A mode's diffusivity sums its couplings to the others by the heat flux, and we gave that sum's delta function a Gaussian's standard deviation of 1.1 meV, which is four spacings of the lower half of the modes. The modes have Bose–Einstein statistics, and the structure is frozen at every temperature. Anharmonicity, the long free paths of sound waves, any electrons' heat and a film's interfaces are left out.", "known_error": "It usually reads low, and it failed its check on films. For about 55 bulk oxide glasses at room temperature, it gave a median 0.8 of the measured value, and 0.65 to 1.1 for eight in ten. About a quarter of those were measured as diffusivities, which we multiplied by our own heat capacities. For 19 oxide and nitride films the median was 0.8 too, but that range was 0.5 to 1.6, and it predicted the changes between one laboratory's films no better than assuming none. In–Zn and In–Ga–Zn oxides read 0.45 to 0.75, and no oxide of Hf or Zr could be checked. Other temperatures are nearly unchecked, and the cold values can be much lower still, as Si₃N₄'s was at 100 K.", "at_300_k_w_per_m_k": 0.757, "along_x_y_and_z_at_300_k_w_per_m_k": [0.752, 0.772, 0.746], "by_temperature_w_per_m_k": {"100 K": 0.375, "150 K": 0.516, "200 K": 0.623, "250 K": 0.701, "300 K": 0.757, "400 K": 0.827, "500 K": 0.866, "600 K": 0.89}}, "dielectric_response": {"method": "Perturbation theory in r²SCAN+rVV10 by our DFT code, on a shifted 2×2×2 mesh, with the ions' part from the harmonic modes at Γ. One soft mode can dominate that part in a cell.", "known_error": "These weren't themselves checked against measurements. In 356 oxide cells both constants were a median 2% above those of a method in VASP, whose static constant erred by about 25% against measured oxides. That one was 1.6 to 1.8 times too high for five of nine films with much La or Zr, and only 0.4 to 0.6 of the four highest measured constants, those of Nb₂O₅, SrTa₂O₆, LaLuO₃ and a bismuth borate.", "electronic_dielectric_constant": 4.3, "static_dielectric_constant": 20.7, "mean_born_charges_e": {"Hf": 4.98, "La": 4.37, "O": -2.5, "Ti": 4.46}}, "notes_on_the_results": {"remarks": ["One melt gave no relaxation. The relaxation stalled."]}, "run_times": ["r²SCAN+rVV10 relaxation, perturbation theory with a field and Allen–Feldman sums in our DFT code (99 atoms): 792 s on 16 vCPUs (AMD EPYC)."]}